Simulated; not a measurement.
{"formula": "ZnBeTe2", "space_group": "Pmn2_1", "property": "point defect", "of": {"defect": "Be on Zn's site"}, "method": {"name": "HSE06 supercell at one k-point, with the atoms held where r²SCAN+rVV10 left them after a search in PBEsol, and corrected for its size", "program": "VASP 6.6.1, with our DFT code for the band gap and the permittivities, and pydefect 0.10.1 for the correction"}, "notes": ["Charges from +2 to −2 were calculated, in a supercell of 48 atoms whose images lie 10.2 Å apart. There, at one mean-value k-point, away from Γ, VASP relaxed 15 defect structures with PBEsol, and then, with r²SCAN+rVV10, the best at each charge that the defect held. A relaxation stops, often at its first step in the second functional, once it is predicted to gain under 4 meV more in the first or 8 meV in the second, and that gain is counted. One that runs out of steps may have up to 50 meV left. The size correction (after Kumagai and Oba) uses a static permittivity of 9.2 to 9.4 by axis.", "An electron that might trap itself beside it wasn't sought. Only the nearest neighbours are listed, so longer bonds may be left out.", "The remaining notes are on the crystal's structure and ground state.", "The gap in r²SCAN+rVV10 is typically 20 to 30% too narrow, by our tests.", "With spin–orbit coupling a gap in r²SCAN+rVV10 is usually too narrow, so it needn't be nearer the real one than the gap without."], "caution": "Some of these results are doubtful; see the notes after them.", "values": {"host_band_gap_eV": 2.63, "stable_charges": [0], "transition_levels": []}, "structure": {"cell": {"a": 4.134, "b": 8.298, "c": 5.859}, "sites": [["Zn", "2a", 0, 0.1342, 0], ["Be", "2a", 0, 0.6169, 0.0014], ["Te", "2a", 0, 0.3887, 0.2672], ["Te", "2a", 0, 0.8625, 0.229]], "relaxed_in": "r²SCAN+rVV10", "starting_structure": "a calculated one from the Alexandria database"}, "ground_state": {"method": "r²SCAN+rVV10", "program": "our DFT code", "energy_above_hull_meV_per_atom": 13, "magnetic_order": "none"}, "notes_on_the_results": {"notes": ["VASP then ran HSE06 on one of the defect's structures and on the perfect cell, with the atoms held. Those are the states that were stable in r²SCAN or might become so, and the hybrid hasn't tested any other charge. The valence-band top is the perfect cell's highest level, moved by r²SCAN's step from its k-point to the true top, and the gap of 2.6 eV is HSE06's by our DFT code. These values leave out spin–orbit coupling, which narrows the ground state's gap by 0.25 eV.", "The defect is neutral at every Fermi level, with no level found in the gap. No positive state was found to be stable in the gap. No negative state was found to be stable in the gap.", "Counting from the valence-band top, the study from r²SCAN+rVV10's energies, in the same gap, has no level in the gap.", "At a charge of 0, it has 4 Te at 2.45 to 2.50 Å, where Zn had 4 Te at 2.62 Å.", "HSE06 often makes so wide a gap too narrow, by a few tenths of an eV or, in the widest, by over 2 eV, so levels may lie further from one edge or both than is given, and one just inside the true gap may be missed."], "on_the_method": {"known_error": "This sort of defect wasn't checked systematically, but donors' levels deeper than 0.1 eV were 0.3 eV from measured ones on average, and anion vacancies' 0.5 eV."}}, "run_times": {"this_property": ["Our DFT code, r²SCAN single point, 2 runs (8 atoms): 7 s (48 k-points) and 15 s (210 k-points) on 4 vCPUs (AMD EPYC).", "Our DFT code, r²SCAN single point with band energies, 2 runs (8 atoms, 48 k-points): 13 s (bands at 18 k-points) and 26 s (bands at 87 k-points) on 4 vCPUs (AMD EPYC).", "Our DFT code, HSE06 single point with band energies (8 atoms, 64 k-points, bands at 1 k-point): 46 s on 16 vCPUs (Intel Xeon).", "Our DFT code, r²SCAN single point with band energies (8 atoms, 108 k-points, bands at 4 k-points): 11 s on 4 vCPUs (Intel Xeon).", "Our DFT code, r²SCAN DFPT Γ-point phonons, permittivity and Born charges with their ground state (8 atoms, 80 k-points, 350-point k-mesh for the density and further k-points of its own for the field's response): 74 s on 16 vCPUs (Intel Xeon).", "pydefect, finite-size charge corrections, 12 runs: 1 to 3 s each on 4 vCPUs (AMD EPYC), summing to 24 s.", "Its runs, timed or not, include those on the perfect crystal, and the semilocal search for the defect's structures."]}}